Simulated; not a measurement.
{"material": "amorphous SiO₂/largely crystalline HfO₂ with an oxide layer of 75% V and 25% Ge", "family": "dipole layers between amorphous silica and largely crystalline hafnia", "design": {"dopant": "Ge", "codopant": "V", "share": 75}, "added_cations_1e14_per_cm2": {"Ge": 1.81, "V": 5.44}, "method": "Learned potentials made this structure. NEP89 quenched the two films, and PET-MAD relaxed them, and then, with every mass set to 25 u, melted the middle of the stack at 5000 K, held it at 3200 K for 4.5 ps, cooled it to 1400 K in 9 ps and then to 100 K, and relaxed it. r²SCAN at 500 eV (PAW, Γ point, dipole correction) then relaxed it for up to 12 steps, towards 0.12 eV/Å. Atoms tagged 0 stayed where the potentials put them, and those tagged 2 moved as one body. The undoped stacks' and crystalline oxides' values were calculated beforehand in the DFT code, with the same PAW files. A threshold shift is the vacuum step of a blank, which is the same stack with a layer of HfO₂, less this stack's.", "check_against_measurements": "This method missed its check: for six elements, differences between mean shifts were 0.32 V off, where 0.25 was allowed and predicting no change gives 0.44. That supports a large change's direction, and not its size. The other quantities are unchecked. No measured shift was compared for Ge. No measured shift was compared for V.", "limits": "There is no silicon channel, gate metal or fixed charge, and the layer was put at the interface by hand. The potentials have no explicit long-range electrostatics. PET-MAD's energies favour large dipoles more than r²SCAN's do, so it probably exaggerates differences between layers. The slab's free faces can set its gap. The melt's height is fixed by an assumed volume for each oxide, which the added thickness mostly repeats.", "note": "This is one small glass. Its step scatters from glass to glass by 0.6 to 1.2 V, depending on the layer, so only the mean of many is a prediction. A state's shares are as the DFT code divides it among the atoms, and another division would give other shares.", "zero_of_the_shifts": "The blank only adds HfO₂ to HfO₂, which should shift nothing, yet its vacuum step lies 0.26 ± 0.05 V from that of the stack with no layer, for an unknown cause. So the zero of these shifts is unsure by about that much, and those from the blank were mostly more negative than the measured ones.", "threshold_shift_of_all_cells_V": {"mean": -0.283, "standard_error": 0.065, "cells": 126, "mean_from_the_stack_with_no_layer": -0.012}, "r2SCAN": {"vacuum_step_hafnia_less_silica_eV": -0.573, "slab_gap_eV": 1.791, "highest_filled_state_shares": {"O": 0.95, "Si": 0.0, "Hf": 0.05, "V": 0.0, "Ge": 0.0}, "lowest_empty_state_shares": {"O": 0.26, "Si": 0.0, "Hf": 0.01, "V": 0.73, "Ge": 0.01}, "threshold_shift_V": -0.947, "largest_force_left_eV_per_angstrom": 0.111, "dopants": {"Ge": {"effective_coordination_number": 3.98, "oxygen_bond_angstrom": 1.743, "share_of_its_oxygens_on_Si": 0.5, "share_of_its_oxygens_on_Hf": 0.38}, "V": {"effective_coordination_number": 3.94, "oxygen_bond_angstrom": 1.744, "share_of_its_oxygens_on_Si": 0.09, "share_of_its_oxygens_on_Hf": 0.61}}, "Si_O_Si_bridges": 45, "oxygens_on_one_Si": 6, "O_O_bonds": 0}, "structure_from_the_learned_potentials": {"cell_angstrom": [10.5, 10.5, 30.0], "elements": "O Si O Si O O O Si O O Si Si O O Si Si O Si O Si O O O O O O Si O O Si Si O Si O O O O O O O O O Si O Si Si Si Si O O O O O O O O Si Si O O O O Si Si O O Si O O O O Si O O Hf O Hf O O O O O O O Hf Hf O Hf O O O O O O O O O O O Hf O Hf O O O Hf Hf O Hf O Hf O O O O Hf O O O O O Hf Hf Hf O Hf O Hf O O O O O Hf Hf O Hf Hf Hf O Hf O Hf O V O V O O O O O O O O O O O V O O Ge O V Ge O O V O O V", "tags": "100110101110011100010110001110011100100000011001011110001000101100111110121121111111111222122111222222212111222122212121222111112221211222211122111111111111111111111111111", "positions_angstrom": [[6.221, 1.0, 12.381], [8.084, 5.656, 6.67], [2.458, 1.23, 7.867], [2.529, 2.086, 13.952], [4.049, 6.173, 10.049], [4.621, 7.228, 5.575], [2.228, 2.972, 9.984], [8.967, 0.831, 7.255], [4.131, 7.602, 12.212], [6.156, 8.418, 10.759], [1.454, 2.19, 11.186], [7.81, 8.662, 6.872], [7.625, 8.585, 8.505], [8.326, 6.61, 10.62], [3.177, 6.575, 11.388], [6.763, 9.376, 9.629], [8.011, 5.58, 8.299], [2.859, 3.557, 5.837], [8.404, 7.239, 6.343], [8.187, 6.37, 12.208], [5.014, 1.647, 7.313], [6.608, 6.567, 12.597], [0.961, 0.785, 10.565], [6.356, 9.006, 6.24], [0.539, 3.223, 8.035], [4.599, 8.04, 8.039], [7.016, 1.463, 11.044], [9.398, 4.296, 10.053], [9.272, 4.34, 15.506], [5.016, 5.669, 5.989], [3.93, 6.607, 8.465], [7.588, 0.078, 10.385], [1.236, 7.391, 9.287], [2.726, 5.502, 12.532], [9.648, 1.973, 6.306], [4.716, 5.544, 7.567], [1.72, 0.852, 14.537], [10.43, 6.488, 9.023], [6.643, 5.344, 5.905], [5.637, 10.237, 8.828], [2.336, 6.854, 8.223], [2.965, 3.714, 7.449], [6.07, 1.26, 8.46], [8.177, 2.472, 11.504], [5.714, 7.886, 12.221], [10.417, 3.417, 6.516], [4.815, 8.59, 6.509], [9.478, 9.128, 12.574], [9.85, 0.458, 8.549], [9.77, 9.396, 10.993], [8.342, 10.143, 13.195], [0.215, 3.019, 11.855], [1.794, 7.189, 10.808], [3.967, 4.629, 5.242], [7.546, 1.38, 7.813], [0.984, 8.976, 9.114], [6.77, 10.428, 13.478], [3.644, 0.997, 6.724], [3.87, 9.921, 6.294], [9.304, 4.615, 6.286], [2.554, 1.984, 12.34], [1.226, 3.705, 5.534], [9.067, 5.763, 9.477], [9.264, 3.664, 11.524], [8.76, 9.914, 6.467], [3.258, 1.998, 5.478], [0.09, 10.166, 9.783], [5.969, 9.018, 13.358], [6.08, 2.108, 9.866], [8.77, 4.875, 12.525], [0.351, 9.316, 13.393], [2.073, 2.758, 8.401], [7.018, 7.553, 18.761], [3.234, 9.063, 22.936], [7.11, 7.448, 16.803], [8.753, 7.849, 21.03], [1.482, 7.949, 23.221], [1.59, 7.585, 21.109], [4.787, 10.264, 20.587], [1.511, 2.533, 21.064], [1.285, 10.467, 20.574], [9.012, 5.07, 20.56], [4.059, 2.07, 14.507], [1.352, 5.312, 20.096], [1.714, 3.558, 19.224], [3.182, 6.272, 20.683], [10.152, 7.628, 18.75], [10.232, 0.036, 24.324], [8.481, 4.134, 24.75], [4.98, 4.133, 24.758], [4.754, 7.658, 21.07], [8.484, 1.328, 24.699], [1.484, 9.388, 24.748], [8.503, 10.414, 20.884], [6.715, 9.987, 19.108], [0.054, 2.381, 19.001], [10.231, 9.064, 22.935], [8.481, 9.386, 24.75], [4.982, 6.576, 24.7], [3.233, 5.283, 24.326], [10.229, 1.286, 22.739], [3.234, 0.033, 24.327], [1.479, 6.578, 24.693], [4.865, 8.161, 16.94], [1.478, 1.329, 24.696], [10.175, 1.128, 20.579], [10.351, 6.633, 20.592], [3.635, 4.373, 20.243], [6.732, 0.034, 24.326], [3.234, 3.814, 22.935], [8.48, 2.698, 23.224], [8.41, 2.525, 21.009], [6.728, 3.815, 22.937], [3.234, 1.287, 22.744], [4.982, 9.385, 24.753], [0.354, 6.784, 16.866], [6.727, 6.537, 22.744], [8.408, 4.198, 18.183], [6.73, 9.065, 22.934], [8.947, 6.972, 16.359], [10.232, 6.536, 22.74], [8.481, 7.949, 23.224], [6.73, 5.283, 24.328], [3.029, 0.847, 20.695], [5.036, 2.279, 21.041], [8.542, 8.918, 19.38], [9.96, 0.08, 15.874], [6.642, 0.864, 20.709], [1.485, 4.136, 24.75], [3.233, 6.537, 22.742], [4.985, 1.328, 24.702], [1.416, 0.299, 17.616], [8.483, 6.575, 24.694], [7.304, 0.779, 17.397], [5.148, 8.542, 19.364], [10.233, 3.812, 22.935], [4.982, 7.947, 23.225], [1.484, 2.698, 23.223], [10.233, 5.284, 24.323], [3.329, 9.29, 18.564], [4.937, 3.192, 19.223], [6.403, 4.532, 19.88], [4.981, 2.697, 23.227], [6.73, 1.289, 22.742], [2.303, 5.243, 14.268], [0.445, 4.922, 17.616], [4.084, 5.873, 17.221], [8.989, 7.603, 12.879], [6.792, 2.074, 19.079], [6.403, 0.544, 14.955], [0.584, 2.56, 16.58], [8.619, 2.088, 16.816], [5.726, 5.794, 16.788], [3.183, 2.046, 19.069], [1.472, 8.68, 15.959], [3.639, 4.322, 17.744], [9.322, 0.199, 18.56], [2.554, 7.015, 17.154], [9.644, 3.653, 16.863], [1.02, 6.09, 14.916], [3.583, 5.586, 15.281], [0.789, 9.949, 14.946], [5.397, 1.577, 17.114], [0.036, 1.02, 17.314], [4.78, 0.964, 15.614], [4.224, 6.621, 18.902], [7.472, 9.363, 16.755], [3.246, 8.788, 16.957], [3.678, 10.129, 15.853], [1.918, 3.543, 14.359], [7.994, 3.958, 19.818]]}, "structure_after_r2SCAN": {"cell_angstrom": [10.5, 10.5, 30.0], "elements": "O Si O Si O O O Si O O Si Si O O Si Si O Si O Si O O O O O O Si O O Si Si O Si O O O O O O O O O Si O Si Si Si Si O O O O O O O O Si Si O O O O Si Si O O Si O O O O Si O O Hf O Hf O O O O O O O Hf Hf O Hf O O O O O O O O O O O Hf O Hf O O O Hf Hf O Hf O Hf O O O O Hf O O O O O Hf Hf Hf O Hf O Hf O O O O O Hf Hf O Hf Hf Hf O Hf O Hf O V O V O O O O O O O O O O O V O O Ge O V Ge O O V O O V", "tags": "100110101110011100010110001110011100100000011001011110001000101100111110121121111111111222122111222222212111222122212121222111112221211222211122111111111111111111111111111", "positions_angstrom": [[6.336, 0.989, 12.401], [8.084, 5.656, 6.67], [2.458, 1.23, 7.867], [2.728, 1.957, 13.875], [4.102, 6.178, 10.029], [4.621, 7.228, 5.575], [2.249, 2.977, 9.974], [8.967, 0.831, 7.255], [4.168, 7.578, 12.226], [6.161, 8.399, 10.746], [1.509, 2.172, 11.181], [7.81, 8.662, 6.872], [7.625, 8.585, 8.505], [8.331, 6.587, 10.616], [3.233, 6.56, 11.362], [6.761, 9.369, 9.626], [8.011, 5.58, 8.299], [2.859, 3.557, 5.837], [8.404, 7.239, 6.343], [8.224, 6.341, 12.201], [5.014, 1.647, 7.313], [6.654, 6.568, 12.609], [0.96, 0.791, 10.554], [6.356, 9.006, 6.24], [0.539, 3.223, 8.035], [4.599, 8.04, 8.039], [7.074, 1.448, 11.032], [9.441, 4.289, 10.045], [9.596, 4.163, 15.332], [5.016, 5.669, 5.989], [3.93, 6.607, 8.465], [7.612, 0.053, 10.37], [1.241, 7.391, 9.295], [2.869, 5.372, 12.397], [9.648, 1.973, 6.306], [4.716, 5.544, 7.567], [1.993, 0.668, 14.427], [10.43, 6.488, 9.023], [6.643, 5.344, 5.905], [5.637, 10.237, 8.828], [2.336, 6.854, 8.223], [2.965, 3.714, 7.449], [6.07, 1.26, 8.46], [8.268, 2.43, 11.456], [5.752, 7.881, 12.224], [10.417, 3.417, 6.516], [4.815, 8.59, 6.509], [9.582, 9.067, 12.555], [9.85, 0.458, 8.549], [9.791, 9.365, 10.969], [8.476, 10.096, 13.192], [0.29, 3.022, 11.86], [1.838, 7.181, 10.805], [3.967, 4.629, 5.242], [7.546, 1.38, 7.813], [0.984, 8.976, 9.114], [6.913, 10.398, 13.465], [3.644, 0.997, 6.724], [3.87, 9.921, 6.294], [9.304, 4.615, 6.286], [2.669, 1.9, 12.26], [1.226, 3.705, 5.534], [9.077, 5.748, 9.474], [9.329, 3.643, 11.515], [8.76, 9.914, 6.467], [3.258, 1.998, 5.478], [0.097, 10.166, 9.778], [6.055, 9.024, 13.335], [6.105, 2.091, 9.877], [8.794, 4.842, 12.507], [0.506, 9.207, 13.288], [2.073, 2.758, 8.401], [7.379, 7.358, 18.54], [3.62, 8.811, 22.745], [7.432, 7.262, 16.584], [9.119, 7.615, 20.846], [1.868, 7.697, 23.03], [1.971, 7.341, 20.922], [5.153, 10.027, 20.393], [1.885, 2.297, 20.873], [1.653, 10.245, 20.378], [9.359, 4.848, 20.392], [4.256, 1.99, 14.445], [1.71, 5.074, 19.925], [2.09, 3.336, 19.043], [3.553, 6.022, 20.497], [10.533, 7.432, 18.599], [10.619, -0.216, 24.133], [8.867, 3.882, 24.559], [5.366, 3.881, 24.566], [5.14, 7.409, 20.868], [8.87, 1.076, 24.508], [1.87, 9.136, 24.557], [8.877, 10.18, 20.711], [7.076, 9.771, 18.913], [0.405, 2.157, 18.82], [10.618, 8.812, 22.744], [8.867, 9.134, 24.559], [5.368, 6.324, 24.509], [3.62, 5.031, 24.135], [10.615, 1.034, 22.548], [3.62, -0.219, 24.136], [1.865, 6.325, 24.502], [5.184, 7.954, 16.702], [1.864, 1.077, 24.506], [10.546, 0.9, 20.405], [10.723, 6.398, 20.424], [3.98, 4.124, 19.996], [7.118, -0.218, 24.135], [3.621, 3.562, 22.744], [8.867, 2.446, 23.033], [8.793, 2.304, 20.831], [7.114, 3.562, 22.746], [3.62, 1.035, 22.553], [5.369, 9.132, 24.562], [0.684, 6.592, 16.741], [7.113, 6.285, 22.553], [8.777, 4.003, 18.018], [7.116, 8.813, 22.743], [9.293, 6.829, 16.209], [10.618, 6.284, 22.549], [8.867, 7.697, 23.033], [7.117, 5.03, 24.137], [3.4, 0.621, 20.502], [5.402, 2.035, 20.823], [8.916, 8.687, 19.209], [10.246, -0.13, 15.792], [7.019, 0.631, 20.523], [1.871, 3.883, 24.559], [3.62, 6.285, 22.552], [5.372, 1.075, 24.511], [1.76, 0.102, 17.467], [8.87, 6.323, 24.503], [7.646, 0.579, 17.207], [5.511, 8.314, 19.181], [10.619, 3.56, 22.744], [5.368, 7.694, 23.034], [1.87, 2.446, 23.032], [10.619, 5.031, 24.132], [3.674, 9.026, 18.399], [5.31, 2.922, 18.982], [6.75, 4.277, 19.698], [5.367, 2.444, 23.036], [7.117, 1.036, 22.551], [2.537, 5.081, 14.135], [0.788, 4.723, 17.434], [4.427, 5.667, 17.02], [9.062, 7.554, 12.863], [7.221, 1.853, 18.91], [6.626, 0.53, 14.952], [0.919, 2.362, 16.42], [8.933, 1.917, 16.628], [6.062, 5.598, 16.56], [3.532, 1.804, 18.868], [1.815, 8.502, 15.783], [3.993, 4.105, 17.516], [9.642, -0.009, 18.379], [2.885, 6.818, 16.968], [9.966, 3.459, 16.688], [1.293, 5.97, 14.771], [3.864, 5.388, 15.088], [1.06, 9.769, 14.836], [5.688, 1.547, 17.08], [0.386, 0.846, 17.193], [4.991, 0.943, 15.605], [4.582, 6.388, 18.696], [7.708, 9.18, 16.503], [3.578, 8.586, 16.776], [3.995, 10.034, 15.792], [2.096, 3.403, 14.276], [8.345, 3.726, 19.648]]}, "run_times": ["melt and quench of 2 cells with the learned potential PET-MAD, 64 runs (171 atoms): 2,425 to 5,981 s each on 4 vCPUs (AMD EPYC, Intel Xeon).", "r²SCAN relaxation, 128 runs (171 atoms): 120 to 1,253 s each on 16 vCPUs (AMD EPYC, Intel Xeon).", "HSE06 single point, 4 runs (171 atoms): 640 to 1,909 s each on 16 vCPUs (AMD EPYC, Intel Xeon)."]}